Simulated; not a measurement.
{"formula": "ScAgGe", "space_group": "P-6m2", "property": "band gap", "method": {"name": "HSE06, without phonons or spin–orbit coupling", "program": "dft", "known_error": "In our tests HSE06 closed several narrow gaps, of up to 0.3 eV, and an optical one of 0.75 eV. A zero can also be false where the real crystal has a lower symmetry."}, "structure": {"cell": {"a": 4.342, "c": 6.892}, "sites": [["Sc", "1a", 0, 0, 0], ["Sc", "1b", 0, 0, 0.5], ["Ag", "2h", "1/3", "2/3", 0.205], ["Ge", "2i", "2/3", "1/3", 0.298]], "relaxed_in": "r²SCAN", "starting_structure": "a guess, made by putting other elements into a known structure and scaling its cell"}, "values": {"band_gap_eV": 0.0}, "ground_state": {"method": "r²SCAN", "program": "dft", "energy_above_hull_meV_per_atom": 120, "band_gap_eV": 0.0, "magnetic_order": "none"}, "notes_on_the_results": {"notes": ["The valence and conduction bands overlap, by at least 0.43 eV.", "The remaining notes are on the crystal's structure and ground state.", "The crystal lies 120 meV per atom above another structure of this formula, one from the Materials Project in space group P-62m."]}, "run_times": {"this_property": ["HSE06 single point with band energies (6 atoms, 144 k-points, bands at 2 k-points): 14 s on 16 vCPUs (AMD EPYC)."]}}